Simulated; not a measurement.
{"molecule": "Y(EtCp)", "what": "How (ethylcyclopentadienyl)yttrium ionises, takes up an electron and breaks into ions, in the gas", "formula": "C7H9Y", "ligands": {"EtCp": "ethylcyclopentadienyl"}, "about": "Each species is calculated as one molecule in vacuum, in its lowest form found. Molecules are chosen to fill series, and some have never been made.", "series": ["The ions of M(EtCp), in the gas", "The ions of YX, in the gas", "The ions of Y(EtCp)ₙ, in the gas", "Ions by the loss of EtCp from M(EtCp), in the gas", "Ions by the loss of X from YX, in the gas", "Ions by the loss of EtCp from Y(EtCp)ₙ, in the gas"], "method": {"program": "PySCF 2.15.1, with density fitting. Our own code converges most of its orbitals, by direct minimisation, moves the atoms, and does some of its sums in a faster order.", "structures": "Relaxed in ωB97X-D3(BJ) and def2-TZVP (def2-SVP on C and H past 12 atoms), with core potentials beyond Kr, and with diffuse s and p functions for an anion. Differences of its forces gave the harmonic vibrations. Hirshfeld's charges and spins rest on spherical, spin-restricted Hartree–Fock atoms in their ground configurations, with fractional fillings.", "search": "A neutral's shapes, conformers and spins were searched with the learned potential OrbMol-v2, and then with DFT. Each ion was relaxed in its likely spins, first in def2-SVP, from the neutral's structure, from forms that the potential proposed and, with up to 8 atoms, from stretched and bent ones. It's the lowest form that any start reached, even if its bonds changed. Other isomers weren't searched for, and may lie lower. For Y(EtCp)⁺, a low form with other bonds that the search had passed over was then tried in ωB97M-V. Whatever its spin, such a further form is given only if, with the shared terms, it's over 0.05 eV below the first in ωB97M-V, and below it in another functional too.", "energies": "Differences of single points on those structures, with all electrons and scalar relativity (X2C), in x2c-TZVPPall with diffuse s, p and d functions (on H, x2c-TZVPall with a diffuse s). Each electronic state is the lowest found in ωB97X-D3(BJ), and the other methods start from it. Open shells are unrestricted, and so is a singlet where that was found to lower it. The main method is ωB97M-V, whose VV10 term is added after convergence, and B2GP-PLYP is a double hybrid. Each species has the spin that is lowest in ωB97M-V, unless all three other functionals put another lower. PBE0, and r²SCAN more so, tend to spread a hole or an extra electron too widely, which makes such ions too stable. An anion counts only if it holds its electron, in ωB97M-V and at its own structure, since the energy of one that doesn't depends on the basis.", "CCSD(T)": "On BHandHLYP's determinant of the same state, in x2c-QZVPPall with diffuse s to f functions (on H, x2c-TZVPPall with diffuse s and p). The empty orbitals are cut to the natural ones with fillings over about 10⁻⁴, and MP2 adds the rest. The valence is correlated, with the outer core of groups 1 to 12 and the filled d shell of groups 13 and 14. It isn't extrapolated to a complete basis.", "shared_terms": "Every method's value includes the same spin–orbit shift, from two-component X2C with Boettger's screening, in a split-valence basis, with 30% exact and 70% non-collinear Slater exchange, whose spin part is scaled where a transition metal's spin would otherwise change. In tests that scaling itself lowered a state by up to 0.14 eV (2% of an ionisation energy), and which states had it isn't recorded. The shift can also miss much of a degenerate level's lowering, which matters most in small radicals of heavy metals. Adiabatic values and thresholds are for 0 K, with the same unscaled zero-point energies. Vertical ones have none. An affinity is positive where the anion lies below the neutral.", "neutrals_whose_search_was_refined_in_PBE0-D3(BJ)_in_dft": ["EtCp"]}, "checks_against_measurements": ["On 24 measured vertical ionisation energies of transition metals' compounds (d⁰ and d¹⁰ halides and oxides, metallocenes and two carbonyls), ωB97M-V is off by a mean of 0.22 eV (2.3%), which passes the limit of 5% that was set beforehand, as do its trends. It had no case like this one, so this counts as unchecked.", "On 23 measured adiabatic ionisation energies of transition metals' compounds (small oxides, carbonyls, Cp compounds and three monofluorides), ωB97M-V is off by a mean of 0.22 eV (2.9%), which passes the limit of 5% that was set beforehand, as do its trends. It had no case like this one, so this counts as unchecked.", "On 36 measured adiabatic electron affinities of transition metals' compounds (mostly oxides and carbonyls, with only two halides), ωB97M-V is off by a mean of 0.20 eV (9.8%), which passes the limit of 12% that was set beforehand, as do its trends. It had no case like this one, so this counts as unchecked.", "On 14 measured vertical detachment energies (two thirds of them of metal halides' closed-shell anions), ωB97M-V is off by a mean of 0.13 eV (2.7%), but that is too few to judge. It gave no value for 1 more. Its mean signed error is -2.0%, and its largest is 0.22 eV. Its differences between related molecules are 17% off, and 5 of the 5 that are clearly not zero have the right sign. The other methods' mean errors are PBE0-D3(BJ) 11.1% on 14, r²SCAN-D4 15.0% on 14, B2GP-PLYP-D3(BJ) 5.4% on 14, CCSD(T) 1.2% on 14.", "On 16 measured thresholds of dissociative ionisation (of halomethanes, three hydrides and three carbonyls), ωB97M-V is off by a mean of 0.25 eV (2.1%), which passes the limit of 3% that was set beforehand, as do its trends. It had no case like this one, so this counts as unchecked.", "Vertical affinities and the other thresholds have no check of their own."], "check_of_the_search": "120 of these molecules, of up to 25 atoms, were drawn at random and calculated again from other starts, with twice the search. Of 63 main-group ones, 59 kept their ionisation energies and adiabatic affinity within 0.05 eV (about 0.5% of an ionisation energy), and in 1 a value changed by over 0.2 eV or only one search found the ion. Of 57 with a transition metal, 54 kept their ionisation energies and adiabatic affinity within 0.05 eV (about 0.5% of an ionisation energy), and in none a value changed by over 0.2 eV or only one search found the ion.", "check_in_a_second_code": "Psi4 1.11 repeated ωB97M-V's single points for 56 small molecules drawn at random, from its own first guess and with no search for the electronic state. Of 99 adiabatic ionisation energies and affinities, 88 agree within 0.02 eV (about 0.2% of an ionisation energy, or 1% of an affinity), and 9 differ by over 0.1 eV. In 8 of those Psi4's total energies are the higher, as they would be if it stopped in a higher state. The median difference is 0.3 meV. ", "doubts": ["One determinant may give only part of the spin–orbit lowering of the free Y, so thresholds that produce it may be too high.", "Some of these results are doubtful; see the notes after them."], "ionisation": {"vertical_ionisation_energy": {"eV": {"ωB97M-V": 5.5, "PBE0-D3(BJ)": 5.26, "r²SCAN-D4": 5.04, "B2GP-PLYP-D3(BJ)": 5.42, "CCSD(T)": 5.63}, "agreement": "They agree on its sign, and span 0.59 eV (11% of ωB97M-V's).", "of_which_eV": {"spin–orbit": 0.0}}, "adiabatic_ionisation_energy": {"the_ion_is": "rearranged", "eV": {"ωB97M-V": 5.3, "PBE0-D3(BJ)": 5.0, "r²SCAN-D4": 4.74, "B2GP-PLYP-D3(BJ)": 5.29, "CCSD(T)": 5.5}, "agreement": "They agree on its sign, and span 0.76 eV (14% of ωB97M-V's).", "of_which_eV": {"zero-point": 0.01, "spin–orbit": 0.0}}, "the_ion's_relaxation_from_the_neutral's_structure_in_ωB97M-V_eV": -0.22, "the_orbital_that_is_emptied_in_ωB97M-V": {"percent_on": {"Y 5s": 84, "Y 4d": 8, "beyond the free atoms' filled and partly filled shells": 6}, "rms_radius_Å": 2.2, "without_that_electron_it_is_a": "doublet"}, "notes": ["Y(EtCp)⁺ has 1 new Y–C contact at a bonding distance (2.75 Å) and 2 new Y–H contacts at a bonding distance (2.48 Å).", "A spectrum is unlikely to show the adiabatic value, since that form is so unlike the neutral, and a barrier may lie between them.", "In the search's def2-SVP, the lowest form with the neutral's bonds is a doublet 0.2 eV higher, which may not be a minimum."]}, "attachment": {"vertical_electron_affinity": {"eV": {"ωB97M-V": 0.23, "PBE0-D3(BJ)": 0.52, "r²SCAN-D4": 0.82, "B2GP-PLYP-D3(BJ)": 0.22, "CCSD(T)": 0.31}, "agreement": "They agree on its sign, and span 0.60 eV (261% of ωB97M-V's).", "of_which_eV": {"spin–orbit": 0.02}}, "adiabatic_electron_affinity": {"eV": {"ωB97M-V": 0.3, "PBE0-D3(BJ)": 0.59, "r²SCAN-D4": 0.89, "B2GP-PLYP-D3(BJ)": 0.28, "CCSD(T)": 0.38}, "agreement": "They agree on its sign, and span 0.61 eV (203% of ωB97M-V's).", "of_which_eV": {"zero-point": 0.07, "spin–orbit": 0.01}}, "anion's_vertical_detachment_energy": {"eV": {"ωB97M-V": 0.28, "PBE0-D3(BJ)": 0.58, "r²SCAN-D4": 0.87, "B2GP-PLYP-D3(BJ)": 0.26, "CCSD(T)": 0.36}, "agreement": "They agree on its sign, and span 0.61 eV (218% of ωB97M-V's).", "of_which_eV": {"spin–orbit": 0.01}}, "the_ion's_relaxation_from_the_neutral's_structure_in_ωB97M-V_eV": -0.02, "the_extra_electron's_orbital_in_the_relaxed_anion_in_ωB97M-V": {"percent_on": {"Y 4d": 67, "C 2p": 15, "beyond the free atoms' filled and partly filled shells": 17}, "rms_radius_Å": 1.9, "without_that_electron_it_is_a": "singlet"}}, "breaking": {"a_threshold_is": "The least energy that an electron has to bring, for two parts at rest in their lowest forms. An ion can appear later than that, since no barrier or rate of breaking is calculated, and attachment happens only at the molecule's resonances, which aren't calculated either. A negative threshold means that the step gives out energy. To break a bond into neutrals or an ion pair, an electron usually has to excite the molecule first, which can take several eV more than the energy given. Only the breaks that are listed were calculated, and another, such as one within a ligand or the loss of H2 or HX, may need less.", "breaks": [{"parts": [{"species": "Y", "name": "yttrium atom", "spins": {"Y": "doublet", "Y⁺": "singlet"}, "in_ωB97M-V_eV": {"adiabatic ionisation energy": 6.17}, "notes": ["The lowest form found of Y⁻ doesn't hold its electron in ωB97M-V."]}, {"species": "EtCp", "name": "ethylcyclopentadienyl radical", "spins": {"EtCp": "doublet", "EtCp⁺": "triplet", "EtCp⁻": "singlet"}, "in_ωB97M-V_eV": {"adiabatic ionisation energy": 7.92, "adiabatic electron affinity": 1.67}}], "thresholds": [{"bond dissociation energy at 0 K": "Y(EtCp) → Y + EtCp", "eV": {"ωB97M-V": 4.0, "PBE0-D3(BJ)": 3.9, "r²SCAN-D4": 3.62, "B2GP-PLYP-D3(BJ)": 4.18, "CCSD(T)": 4.24}, "agreement": "They agree on its sign, and span 0.62 eV (16% of ωB97M-V's).", "of_which_eV": {"zero-point": -0.11, "spin–orbit": -0.04}}, {"dissociative ionisation": "e⁻ + Y(EtCp) → Y⁺ + EtCp + 2 e⁻", "eV": {"ωB97M-V": 10.16, "PBE0-D3(BJ)": 10.15, "r²SCAN-D4": 9.78, "B2GP-PLYP-D3(BJ)": 10.31, "CCSD(T)": 10.35}, "agreement": "They agree on its sign, and span 0.57 eV (6% of ωB97M-V's).", "of_which_eV": {"zero-point": -0.11, "spin–orbit": -0.01}, "dissociation_energy_of_Y(EtCp)⁺_into_these_in_ωB97M-V_eV": 4.87}, {"dissociative ionisation": "e⁻ + Y(EtCp) → Y + EtCp⁺ + 2 e⁻", "eV": {"ωB97M-V": 11.92, "PBE0-D3(BJ)": 11.72, "r²SCAN-D4": 11.38, "B2GP-PLYP-D3(BJ)": 11.99, "CCSD(T)": 12.24}, "agreement": "They agree on its sign, and span 0.86 eV (7% of ωB97M-V's).", "of_which_eV": {"zero-point": -0.09, "spin–orbit": -0.04}, "dissociation_energy_of_Y(EtCp)⁺_into_these_in_ωB97M-V_eV": 6.62}, {"dissociative attachment": "e⁻ + Y(EtCp) → Y + EtCp⁻", "eV": {"ωB97M-V": 2.33, "PBE0-D3(BJ)": 2.29, "r²SCAN-D4": 2.05, "B2GP-PLYP-D3(BJ)": 2.45, "CCSD(T)": 2.51}, "agreement": "They agree on its sign, and span 0.46 eV (20% of ωB97M-V's).", "of_which_eV": {"zero-point": -0.14, "spin–orbit": -0.04}, "dissociation_energy_of_Y(EtCp)⁻_into_these_in_ωB97M-V_eV": 2.63}, {"ion pair": "e⁻ + Y(EtCp) → Y⁺ + EtCp⁻ + e⁻", "eV": {"ωB97M-V": 8.5, "PBE0-D3(BJ)": 8.54, "r²SCAN-D4": 8.21, "B2GP-PLYP-D3(BJ)": 8.58, "CCSD(T)": 8.62}, "agreement": "They agree on its sign, and span 0.41 eV (5% of ωB97M-V's).", "of_which_eV": {"zero-point": -0.14, "spin–orbit": -0.01}}]}], "notes": ["In ωB97M-V the lowest dissociative ionisation here is e⁻ + Y(EtCp) → Y⁺ + EtCp + 2 e⁻, at 10.16 eV. It's the lowest in the other methods too."]}, "structures": [{"species": "Y(EtCp)", "spin": "singlet", "spins_relaxed": ["singlet", "triplet"], "electronic_energies_of_other_low_spins_over_this_one_eV": {"triplet": {"ωB97M-V": 0.53, "PBE0-D3(BJ)": 0.12, "r²SCAN-D4": -0.2, "B2GP-PLYP-D3(BJ)": 0.51}}, "starts_relaxed": {"by the learned potential": 66, "by DFT": 4}, "in_ωB97X-D3(BJ)": {"parts": [{"part": "Y", "count": 1, "Hirshfeld_charge_e": 0.13}, {"part": "EtCp", "count": 1, "distances_Å": {"Y–C": [2.598, 2.598, 2.604, 2.604, 2.607]}, "Hirshfeld_charge_e": -0.13}], "zero_point_energy_eV": 3.842, "atoms_Å": "Y 0.000 0.000 0.000; C 2.159 0.848 1.170; C 2.202 1.388 -0.141; C 3.232 1.084 -1.199; C 4.446 2.016 -1.108; C 1.140 2.322 -0.247; C 0.453 2.364 0.994; C 1.084 1.452 1.870; H 2.847 0.101 1.570; H 2.770 1.172 -2.196; H 3.560 0.036 -1.100; H 4.938 1.924 -0.127; H 4.143 3.068 -1.231; H 5.187 1.779 -1.888; H 0.902 2.912 -1.133; H -0.413 2.984 1.227; H 0.790 1.243 2.900"}}, {"species": "Y(EtCp)⁺", "spin": "doublet", "⟨S²⟩_in_ωB97M-V": 0.75, "starts_relaxed": {"by the learned potential": 18, "by DFT": 3}, "in_ωB97X-D3(BJ)": {"parts": [{"part": "Y", "count": 1, "Hirshfeld_charge_e": 0.77, "Hirshfeld_spin": 0.84}, {"part": "EtCp", "count": 1, "distances_Å": {"Y–C": [2.434, 2.478, 2.478, 2.556, 2.556]}, "Hirshfeld_charge_e": 0.23, "Hirshfeld_spin": 0.16}], "zero_point_energy_eV": 3.85, "atoms_Å": "Y 0.000 0.000 0.000; C -0.323 -0.913 -2.281; C -0.737 -1.896 -1.336; C -2.162 -2.129 -0.892; C -2.514 -1.091 0.184; C 0.422 -2.355 -0.647; C 1.546 -1.662 -1.175; C 1.088 -0.776 -2.178; H -0.969 -0.381 -2.982; H -2.283 -3.143 -0.484; H -2.856 -2.034 -1.740; H -3.539 -1.184 0.570; H -2.465 -0.048 -0.216; H -1.869 -1.201 1.091; H 0.449 -3.123 0.127; H 2.586 -1.814 -0.879; H 1.713 -0.124 -2.793"}}, {"species": "Y(EtCp)⁻", "spin": "doublet", "⟨S²⟩_in_ωB97M-V": 0.76, "spins_relaxed": ["doublet", "quartet"], "starts_relaxed": {"by the learned potential": 36, "by DFT": 5}, "in_ωB97X-D3(BJ)": {"parts": [{"part": "Y", "count": 1, "Hirshfeld_charge_e": -0.44, "Hirshfeld_spin": 0.74}, {"part": "EtCp", "count": 1, "distances_Å": {"Y–C": [2.547, 2.562, 2.611, 2.637, 2.676]}, "Hirshfeld_charge_e": -0.56, "Hirshfeld_spin": 0.26}], "zero_point_energy_eV": 3.776, "atoms_Å": "Y 0.000 0.000 0.000; C 2.204 0.926 1.048; C 2.223 1.467 -0.262; C 3.245 1.170 -1.328; C 4.505 2.036 -1.198; C 1.127 2.354 -0.380; C 0.422 2.376 0.860; C 1.095 1.487 1.755; H 2.927 0.211 1.445; H 2.789 1.325 -2.321; H 3.523 0.103 -1.281; H 4.991 1.875 -0.222; H 4.253 3.106 -1.269; H 5.239 1.802 -1.989; H 0.865 2.912 -1.281; H -0.447 2.993 1.092; H 0.843 1.310 2.801"}}], "notes_on_the_results": {"doubts": ["The methods disagree on the spin of Y(EtCp): the triplet is lower in r²SCAN-D4, by up to 0.20 eV. The relaxed Y(EtCp) is taken as the singlet in every method.", "In the reference determinant of B2GP-PLYP-D3(BJ), Y(EtCp)⁻ is a mixture of spins (⟨S²⟩ is 0.90, against 0.75 for a pure doublet), which makes B2GP-PLYP-D3(BJ) less sure.", "The methods disagree on the spin of Y⁺: the triplet is lower in PBE0-D3(BJ) and r²SCAN-D4, by up to 0.10 eV. The relaxed Y⁺ is taken as the singlet in every method.", "In ωB97M-V, Y⁺ is a mixture of spins (⟨S²⟩ is 0.51, against 0.00 for a pure singlet), and no energy is corrected for that.", "The methods disagree on the spin of EtCp⁺: the singlet is lower in ωB97M-V, by up to 0.08 eV. The relaxed EtCp⁺ is taken as the triplet in every method."]}, "run_times": ["search over shapes, conformers and spins, with the learned potential OrbMol-v2 (17 atoms): 65 s on 4 vCPUs (AMD EPYC).", "ωB97X-D3(BJ) relaxations of a neutral species, with its vibrations, and its single points in four functionals and with spin–orbit coupling, and its ions at that structure, its Hartree–Fock orbitals and its dipole in small fields, in PySCF, 2 runs (16 to 17 atoms): 939 to 1,169 s each on 8 vCPUs (AMD EPYC).", "CCSD(T) in a quadruple-zeta basis, in PySCF, 6 runs (17 atoms): 852 to 12,190 s each on 32 vCPUs (AMD EPYC, Intel Xeon).", "search over the ions' shapes, conformers and spins, with the learned potential OrbMol-v2, 2 runs (16 to 17 atoms): 79 to 136 s each on 4 vCPUs (AMD EPYC).", "ωB97X-D3(BJ) relaxations of a cation, with its vibrations, and its single points in four functionals and with spin–orbit coupling, in PySCF, 2 runs (16 to 17 atoms): 622 to 863 s each on 8 vCPUs (AMD EPYC).", "ωB97X-D3(BJ) relaxations of an anion, with its vibrations, and its single points in four functionals and with spin–orbit coupling, in PySCF, 2 runs (16 to 17 atoms): 391 to 1,789 s each on 8 vCPUs (AMD EPYC, Intel Xeon).", "ωB97X-D3(BJ) relaxations of a cation, with a single point in ωB97M-V, in PySCF (17 atoms): 69 s on 8 vCPUs (AMD EPYC).", "ωB97X-D3(BJ) relaxations of a neutral species, with its vibrations, and its single points in four functionals and with spin–orbit coupling, and its ions at that structure, its Hartree–Fock orbitals and its dipole in small fields, in PySCF (1 atoms): 118 s on 4 vCPUs (AMD EPYC).", "CCSD(T) in a quadruple-zeta basis, in PySCF, 2 runs (1 atoms): 17 to 20 s each on 4 vCPUs (AMD EPYC).", "ωB97X-D3(BJ) relaxations of a cation, with its vibrations, and its single points in four functionals and with spin–orbit coupling, in PySCF (1 atoms): 52 s on 4 vCPUs (AMD EPYC).", "ωB97X-D3(BJ) relaxations of an anion, in PySCF (1 atoms): 60 s on 4 vCPUs (AMD EPYC).", "CCSD(T) in a quadruple-zeta basis, in PySCF, 6 runs (16 atoms): 254 to 2,076 s each on 16 vCPUs (AMD EPYC, Intel Xeon)."]}